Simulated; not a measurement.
{"formula": "Hf4Mn7Ge6", "space_group": "Im-3m", "property": "plasma frequency and Fermi velocity", "method": {"name": "r²SCAN", "program": "The DFT code and BoltzTraP2 26.3.1", "known_error": "In our tests on 28 metals, its plasma frequencies missed the measured ones by 13% in the median and were mostly too high, most of all in the magnets Fe and FeSn, at 1.7 and 2.6 times the measured."}, "notes": ["BoltzTraP2 interpolated the bands from 1330 irreducible k-points. The sums over the Fermi surface are at 300 K, without spin–orbit coupling. The plasma frequency is Drude's, unscreened. All electrons are taken to have one mean free path λ, which isn't calculated. Correlations that make electrons heavier are left out.", "These are the figures of the magnetic order that is given, and can change much with that order.", "The remaining notes are on the crystal's structure and ground state.", "r²SCAN can give a metal moments that are too large, or that the real one lacks, and can choose the wrong order.", "r²SCAN's large moments on Mn made several metals' volumes over 5% too large in our tests."], "values": {"plasma_frequency_eV": 2.31, "rms_fermi_velocity_1e5_m_per_s": 2.5, "resistivity_times_mean_free_path_1e-16_ohm_m2": 25.3, "spin_polarisation_of_current_percent": 34}, "structure": {"cell": {"a": 8.077}, "sites": [["Hf", "8c", 0.25, 0.25, 0.25], ["Mn", "2a", 0, 0, 0], ["Mn", "12d", 0.25, 0, 0.5], ["Ge", "12e", 0.3108, 0, 0]], "relaxed_in": "r²SCAN", "starting_structure": "a calculated one from the Alexandria database"}, "ground_state": {"method": "r²SCAN", "program": "dft", "energy_above_hull_meV_per_atom": 96, "magnetic_order": "ferrimagnetic"}, "notes_on_the_results": {"notes": ["The mean plasma frequency is 1.89 eV for the majority spin and 1.32 eV for the minority spin, which add in squares. In these sums the two spins have 0.24 and 0.26 states per eV and atom, with root-mean-square velocities of 2.95 and 1.99 × 10⁵ m/s. With one relaxation time, the current's spin polarisation is 34%, in favour of the majority spin."]}, "run_times": {"this_property": ["r²SCAN single point with band energies, 15 runs (17 atoms, 7×7×7 k-mesh, spin-polarised): from 14 s (bands at 20 k-points) to 2.9 min (bands at 320 k-points) on 16 vCPUs (Intel Xeon), summing to 19 min.", "BoltzTraP2, band interpolation and Boltzmann transport, 6 runs (17 atoms, 15 bands): from 6 s (20 irreducible k-points) to 39 s (1,330 irreducible k-points) on 4 vCPUs (Intel Xeon), summing to 79 s.", "Together these used 5.0 vCPU-hours."]}}